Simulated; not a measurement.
{"formula": "MgPdAu4", "space_group": "C2/m", "property": "electric field gradients and quadrupole couplings", "method": {"name": "r²SCAN", "program": "our DFT code", "known_error": "These runs use's own PAW data, which differ from the ground state's."}, "notes": ["The gradients are for atoms at rest. Vzz is the tensor's principal value of largest size. A coupling is the size of eQVzz/h, for the isotope's tabulated quadrupole moment Q (Stone, IAEA, INDC(NDS)-0833, 2021). A site's number counts its element's sites in the structure's order.", "Spin–orbit coupling is left out, which can move the gradients at and beside Au. In our tests it moved some heavy elements' by next to nothing, and Bi's in Bi₂Se₃ by over half."], "caution": "Some of these results are doubtful; see the notes after them.", "values": {"sites": {"Mg": {"Vzz_1e21_V_per_m2": -0.22, "asymmetry": 0.85, "isotope": "25Mg", "quadrupole_coupling_size_MHz": 1.06, "highest_NQR_line_MHz": 0.288}, "Pd": {"Vzz_1e21_V_per_m2": 5.27, "asymmetry": 0.33, "isotope": "105Pd", "quadrupole_coupling_size_MHz": 84.1, "highest_NQR_line_MHz": 24.7}, "Au1": {"Vzz_1e21_V_per_m2": -9.07, "asymmetry": 0.26, "Vzz_axis": "at 33° to its shortest bond (to Au)", "isotope": "197Au", "quadrupole_coupling_size_MHz": 120, "highest_NQR_line_MHz": 60.6}, "Au2": {"Vzz_1e21_V_per_m2": 9.13, "asymmetry": 0.05, "Vzz_axis": "along c", "isotope": "197Au", "quadrupole_coupling_size_MHz": 121, "highest_NQR_line_MHz": 60.4}}}, "structure": {"cell": {"a": 4.982, "b": 8.723, "c": 4.95, "beta": 109.61}, "sites": [["Mg", "2a", 0, 0, 0], ["Pd", "2d", 0, 0.5, 0.5], ["Au", "4g", 0, 0.3359, 0], ["Au", "4h", 0, 0.1641, 0.5]], "relaxed_in": "r²SCAN", "starting_structure": "a calculated one from the Alexandria database"}, "ground_state": {"method": "r²SCAN", "program": "our DFT code", "energy_above_hull_meV_per_atom": 28, "magnetic_order": "none"}, "notes_on_the_results": {"notes": ["By Löwdin's projections in our DFT code, Au1's d orbitals hold 9.79 electrons, and dxy + dx²−y² − (dxz + dyz)/2 − dz² is +0.01, with z along the axis of Vzz; Au2's d orbitals hold 9.77 electrons, and dxy + dx²−y² − (dxz + dyz)/2 − dz² is 0.00, with z along the axis of Vzz. These counts move charge from anions to cations, so they compare only between sites with like neighbours, and to about 0.03 electron. A positive imbalance makes Vzz more positive, but uneven p orbitals, which aren't counted, often outweigh it.", "The gradient at Pd is what is left of large parts that cancel. In our repeats of gradients over 0.3 × 10²¹ V/m² that passed our other checks, our DFT code's and VASP's sizes differed by over a quarter at 3 of 36 sites of Pd.", "The gradient at Au1 and Au2 is less sure than the known error says. Those of linear gold(I) were 11 to 38% too small, and those of square-planar gold(III) up to 1.9 mm/s off, most of all where the measured one is near zero.", "At Mg and Pd, a coarser mesh of k-points may change the gradient by up to a quarter, or by 0.04 × 10²¹ V/m² where it is small.", "Where the asymmetry is near 1, Vzz's sign and axis say little."]}, "run_times": {"this_property": ["Our DFT code, r²SCAN single point with electric field gradients (6 atoms, 4,624 k-points): 37 s on 16 vCPUs (Intel Xeon).", "Our DFT code, r²SCAN single point with electric field gradients on a coarser k-mesh as a check (6 atoms, 13×13×13 k-mesh): 2.2 min on 4 vCPUs (Intel Xeon).", "Our DFT code, r²SCAN single point (6 atoms, 10×10×10 k-mesh): 46 s on 4 vCPUs (AMD EPYC).", "Together these used 22 vCPU-minutes."]}}